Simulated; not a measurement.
{"formula": "BaCa5Te6", "space_group": "C2/m", "property": "point defect", "of": {"defect": "N on Te's site", "site": ["Te", "8j", 0.2391, 0.3257, 0.7414]}, "method": {"name": "HSE06 supercell at one k-point, with the atoms held where r²SCAN+rVV10 left them after a search in PBEsol, and corrected for its size", "program": "VASP 6.6.1, with our DFT code for the band gap and the permittivities, and pydefect 0.10.1 for the correction"}, "notes": ["Charges from +3 to −1 were calculated, in a supercell of 48 atoms whose images lie 12.1 Å apart. There, at one mean-value k-point, away from Γ, VASP relaxed 20 defect structures with PBEsol, and then, with r²SCAN+rVV10, the best at each charge that the defect held. A relaxation stops, often at its first step in the second functional, once it is predicted to gain under 4 meV more in the first or 8 meV in the second, and that gain is counted. One that runs out of steps may have up to 50 meV left. The size correction (after Kumagai and Oba) uses a static permittivity of 11.7 to 12.0 by axis. Of two sites it is on the one that is lowest at a charge of −1, by 0.08 eV in PBEsol. Its other charges were started only there, and on another site its levels may differ.", "The remaining notes are on the crystal's structure and ground state.", "The gap in r²SCAN+rVV10 is typically 20 to 30% too narrow, by our tests.", "With spin–orbit coupling a gap in r²SCAN+rVV10 is usually too narrow, so it needn't be nearer the real one than the gap without."], "caution": "Some of these results are doubtful; see the notes after them.", "values": {"host_band_gap_eV": 2.26, "stable_charges": [2, 1, -1], "transition_levels": [{"charges": "+2/+1", "above_valence_band_eV": 0.26, "below_conduction_band_eV": 2.0}, {"charges": "+1/-1", "above_valence_band_eV": 0.62, "below_conduction_band_eV": 1.64}]}, "structure": {"cell": {"a": 7.926, "b": 13.724, "c": 7.918, "beta": 109.57}, "sites": [["Ba", "2a", 0, 0, 0], ["Ca", "2d", 0, 0.5, 0.5], ["Ca", "4g", 0, 0.3323, 0], ["Ca", "4h", 0, 0.1632, 0.5], ["Te", "4i", 0.2622, 0, 0.7416], ["Te", "8j", 0.2391, 0.3257, 0.7414]], "relaxed_in": "r²SCAN+rVV10", "starting_structure": "a calculated one from the Alexandria database"}, "ground_state": {"method": "r²SCAN+rVV10", "program": "our DFT code", "energy_above_hull_meV_per_atom": 25, "magnetic_order": "none"}, "notes_on_the_results": {"notes": ["VASP then ran HSE06 on five of the defect's structures and on the perfect cell, with the atoms held. Those are the states that were stable in r²SCAN or might become so, and the hybrid hasn't tested any other charge. The valence-band top is the perfect cell's highest level, moved by r²SCAN's step from its k-point to the true top, and the gap of 2.3 eV is HSE06's by our DFT code. These values leave out spin–orbit coupling, which narrows the ground state's gap by 0.26 eV.", "As the Fermi level rises through the gap, the defect's charge goes from +2 to +1, then −1. (+2/+1) lies 0.26 eV above the valence-band top and 2.00 eV below the conduction-band bottom. (+1/−1) lies 0.62 eV above the valence-band top and 1.64 eV below the conduction-band bottom. It takes more than one electron at once (negative U), and there the charge 0 lies 0.33 eV higher.", "Counting from the valence-band top, the study from r²SCAN+rVV10's energies, in the same gap, has (+2/+1) at 0.24 eV; (+1/−1) at 0.46 eV.", "At a charge of −1, it has 4 Ca at 2.38 to 2.43 Å and 1 Ba at 3.23 Å, where Te had 5 Ca at 3.13 to 3.26 Å and 1 Ba at 3.37 Å (of which 1 Ca is now 3.75 Å away), and lies 0.4 Å off the site, and 3 Ca atoms have moved 0.7 to 0.9 Å towards the defect's site. At a charge of +1, it has 1 Te at 2.10 Å and 3 Ca at 2.33 to 2.39 Å, where Te had 5 Ca at 3.13 to 3.26 Å and 1 Ba at 3.37 Å (of which 1 Ba is now 3.61 Å away and 3 Ca are now 5.24 to 6.09 Å away), and lies 3.1 Å off the site. At a charge of +2, with one unpaired electron and 83% of the atoms' spin on one N, it has 1 Te at 2.05 Å and 2 Ca at 2.39 Å, where Te had 5 Ca at 3.13 to 3.26 Å and 1 Ba at 3.37 Å (of which 1 Ba is now 3.58 Å away and 3 Ca are now 4.55 to 5.59 Å away), and lies 2.5 Å off the site.", "That near the valence-band top, and at so high a charge, (+2/+1) may not lie in the gap at all, given the error of the correction for the cell's size.", "At a charge of +1 and +2 it has moved so far that it is really an interstitial beside a vacancy. Only the nearest neighbours are listed, so longer bonds may be left out."], "on_the_method": {"known_error": "Only two deep acceptors' levels were checked, which were 0.06 and 0.13 eV deeper than measured."}}, "run_times": {"this_property": ["Our DFT code, r²SCAN single point, 2 runs (12 atoms): 14 s (3×3×3 k-mesh) and 36 s (96 k-points) on 4 vCPUs (AMD EPYC).", "Our DFT code, r²SCAN single point with band energies, 2 runs (12 atoms, 3×3×3 k-mesh): 14 s (bands at 52 k-points) and 16 s (bands at 80 k-points) on 16 vCPUs (AMD EPYC).", "Our DFT code, r²SCAN single point with band energies (12 atoms, 3×3×3 k-mesh, bands at 26 k-points): 26 s on 4 vCPUs (AMD EPYC).", "Our DFT code, HSE06 single point with band energies, 2 runs (12 atoms, 3×3×3 k-mesh): 2.3 min (bands at 1 k-point) and 3.0 min (bands at 3 k-points) on 16 vCPUs (Intel Xeon).", "Our DFT code, r²SCAN single point with band energies (12 atoms, 60 k-points, bands at 4 k-points): 8 s on 4 vCPUs (AMD EPYC).", "Our DFT code, r²SCAN DFPT Γ-point phonons, permittivity and Born charges with their ground state (12 atoms, 36 k-points, further k-points of its own for the field's response): 2.3 min on 16 vCPUs (Intel Xeon).", "pydefect, finite-size charge corrections, 36 runs: 1 to 4 s each on 4 vCPUs, summing to 76 s.", "Its runs, timed or not, include those on the perfect crystal, and the semilocal search for the defect's structures."]}}